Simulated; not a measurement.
{"formula": "SrSe", "space_group": "Fm-3m", "property": "the optical frequencies, with the atoms that move in each", "method": {"name": "lattice dynamics at Γ, starting from the crystal as relaxed in B3LYP", "program": "our DFT code", "run_in": "B3LYP", "as_run": ["Our DFT code calculated the vibrations at Γ by perturbation theory in B3LYP, for the relaxed crystal."], "in_general": "The harmonic frequencies at the zone centre of the primitive cell are calculated in the ground state's own method and magnetic order, for a metal or an insulator. They leave out the longitudinal shift, anharmonicity and the rest of the zone, so they can't show that a crystal is stable. Against 15 or more crystals' measurements, r²SCAN's and HSE06's highest frequency was typically 2 or 3% off, more if soft. Our DFT code gives the force constants, or VASP the forces on displaced atoms, from which our own scripts take them. The scripts impose the crystal's symmetry and the acoustic sum rule, and find the modes."}, "notes": ["Our DFT code calculated the vibrations at Γ by perturbation theory in B3LYP, for the relaxed crystal."], "structure": {"cell": {"a": 6.35}, "sites": [["Sr", "4a", 0, 0, 0], ["Se", "4b", 0.5, 0.5, 0.5]], "relaxed_in": "B3LYP", "starting_structure": "a measured one from the Crystallography Open Database"}, "values": {"lowest_optical_vibration_at_Γ_in_cm⁻¹": 124, "highest_vibration_at_Γ_without_the_longitudinal_shift_in_cm⁻¹": 124}, "notes_on_the_results": {"notes": ["Optical vibrations at Γ in cm⁻¹: 124 (×3). Its kinetic energy is 53% Se and 47% Sr. In a polar crystal these are the transverse frequencies.", "Each element's frequency in cm⁻¹, if one of its atoms moved in every primitive cell, all in step, with the other atoms held, as a root mean square over sites and directions: Sr 85 and Se 90. The root mean square of all the frequencies at Γ, with the three acoustic ones as zero, is 88 cm⁻¹."]}, "run_times": {"this_calculation": ["Our DFT code, B3LYP DFPT Γ-point phonons with their ground state (2 atoms, 5×5×5 k-mesh): 26 s on 16 vCPUs (Intel Xeon)."]}}